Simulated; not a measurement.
{"case": "Ge in place of Si at the interface of Er₃Si₅(0001) on Si(111)", "method": "The results below are calculated by density functional theory, and not measured. Each follows the name of its functional. The learned potential PET-MAD relaxed 222 starting structures. From its lowest, r²SCAN in our DFT code (PAW, 500 eV, Gaussian smearing of 0.1 eV) relaxed 11 to 0.02 eV/Å on a shifted 3×2 k-mesh, and gave the listed sites' values on 6×4. The slab has a dipole correction. Its two ends are held, at the distance that PET-MAD's relaxation or else the clean cell gave, unless r²SCAN's stress across it was over 0.3 GPa and so reset that. HSE06, also in our DFT code, ran on the whole cell at r²SCAN's structures. Its value is its difference from r²SCAN on 2×1, added to r²SCAN's. Band edges are the bulk crystal's in the same functional, placed in the cell by the potential at its atoms. For the lower density, only each region's lowest site, and any undistorted rival of a distorted one, were relaxed again by r²SCAN in a wider cell, with spin where they had it and values on 3×3. The meshes leave a change of under about 0.03 eV between the densities unresolved. Er is trivalent, with its 4f shell in the core, and PET-MAD was given Y in its place. A site has spin only where a moment is given. Nothing has spin–orbit coupling.", "check_against_measurements": "This method failed its check against measurements: r²SCAN missed 14 segregation and partition energies at silicides and germanides by 0.46 eV (root mean square), against 0.28 eV for guessing zero, though nearly all of those rest on one study each and about half weren't at equilibrium. Its shifts at the lowest site missed 22 measured changes in the effective barrier, mostly at unknown densities of dopant, by 0.26 eV, against 0.29 eV for guessing no change, and had the right sign for only 11 of the 15 that were 0.1 eV or more. No measurement tested the segregation energy from the semiconductor's interior, which site is lowest, the barriers themselves, or any value in HSE06 or at the lower density.", "numerical_checks": "In 24 cases at contacts, r²SCAN single points in VASP came within 0.08 eV of our DFT code's for one segregation energy each and any shift, and a finer k-mesh moved those by up to 0.04 eV. A longer search found no lower site for that energy but for a form of Se in Si that only a dense sheet can take. A slab thinner by a fifth moved four dopants' energies at one contact by up to 0.07 eV from the semiconductor's interior and 0.13 eV from the metal's.", "limits": "This is one ordered interface at 0 K, with one dopant atom in each cell. It has no steps, dislocations, vacancies, clusters or second phases, which can dominate a real sample, and nothing tests whether so much of the dopant would dissolve.", "interface": "Calculated figures here are r²SCAN's, unless another method is named. Er₃Si₅ (AlB₂ type with ordered vacancies, space group P-62m, with a = 6.52 and c = 4.12 Å before straining) is laid with its (0001) face on Si(111), and its [−1 0 1 0] direction along the semiconductor's [1 0 −1]. The semiconductor has r²SCAN's own lattice, and the contact is strained to fit it, by +2.2% both along that direction and across it. This orientation was picked because it fits a small cell, and needn't be the one in which a real film grows. The Si ends in a plane of 6 Si. The next plane has 6 Er, and the one over it 10 Si. The bonds from the semiconductor to the contact, up to 1.2 times the sum of the covalent radii, are 24 Si–Er of 2.98 to 3.06 Å. The slab has 29 Å of the semiconductor under 14 Å of the contact. The contact's far face is held on the strained crystal's sites, and is bare. Hydrogen closes every bond of the semiconductor's far face. The learned potential PET-MAD searched over where each crystal ends and how the two lie, with single atoms of Er and Si added or removed, and r²SCAN relaxed 4 of its lowest structures. The lowest of those was taken. Short anneals with that potential then found no lower arrangement of the same atoms. Er has its 4f shell in the core, and in that search the learned potential treated it as yttrium. The search may have missed a lower structure, and kept only abrupt ones, so any mixing or further reaction of the two crystals is left out. The structure wasn't compared with a measured one.", "definitions": "The segregation energy is that of the cell with Ge on the lowest site found at the interface, less that with it on the lowest found in one side's interior, both in place of Si. It is negative where the dopant prefers the interface, which reaches from about 4.5 Å under the boundary to 4.0 Å over it. The boundary is the height at which Si, below, meets Er₃Si₅. The energies in sites count from that lowest site at the interface. Every cell is neutral and has one dopant, so in an interior too the dopants form a sheet. Its carriers can pass to the other side, 1 to 2 nm away, so that reference isn't a bulk crystal's at a set Fermi level. The shift is the doped cell's barrier for electrons less the clean cell's, from the electrostatic potential at the deep atoms of each side, so that it includes any band bending in the first 1 to 2 nm. The barrier for holes changes by as much the other way. A barrier lies between the Fermi level and a band edge of bulk Si, and is negative where the Fermi level is in that band. Ge was also tried in place of Er or as an interstitial, with DFT only where the potential put that near the lowest. Sites that replace different atoms are compared at the chemical potentials that the crystals Si and Er₃Si₅ set.", "warnings": ["HSE06 had a coarse k-mesh here, on which other contacts' shifts were up to about 0.1 eV off.", "Some of these results are doubtful; see the notes after them."], "dopant_density_in_1e14_per_cm2": 1.3, "segregation_energy_eV": {"from the interior of Si": {"r2SCAN": -0.14, "HSE06": -0.14}, "from the interior of Er₃Si₅": {"r2SCAN": -0.01, "HSE06": 0.0}}, "electron_barrier_shift_eV": {"r2SCAN": -0.01, "HSE06": -0.01}, "lowest_site_at_the_interface": {"relaxed_in": "r2SCAN", "place": "the first atomic layer of Si", "sort": "in place of Si", "height_over_the_boundary_A": -1.0, "neighbours": "3 Si at 2.44 to 2.45 Å and 3 Er at 3.01 to 3.06 Å", "replaces_atom": 106}, "partition_energy_eV": {"inside Er₃Si₅ less inside Si": {"r2SCAN": -0.13, "HSE06": -0.14}}, "barriers_eV": {"r2SCAN": {"clean": {"for electrons": 0.1, "for holes": 0.68}, "doped": {"for electrons": 0.09, "for holes": 0.69}}, "HSE06": {"clean": {"for electrons": 0.18, "for holes": 0.97}, "doped": {"for electrons": 0.17, "for holes": 0.98}}}, "at_a_lower_density_in_r2SCAN": {"dopant_density_in_1e14_per_cm2": 0.65, "segregation_energy_eV": {"from the interior of Si": -0.14, "from the interior of Er₃Si₅": -0.02}, "electron_barrier_shift_eV": 0.0, "neighbours_at_the_interface": "3 Si at 2.44 to 2.45 Å and 3 Er at 3.00 to 3.06 Å"}, "sites": [{"relaxed_in": "r2SCAN", "place": "the interior of Si", "sort": "in place of Si", "height_over_the_boundary_A": -14.5, "neighbours": "4 Si at 2.39 Å", "replaces_atom": 52, "counts_as_the_interface": false, "energy_eV": {"r2SCAN": 0.14, "HSE06": 0.14}}, {"relaxed_in": "r2SCAN", "place": "the sixth atomic layer of Si", "sort": "in place of Si", "height_over_the_boundary_A": -8.2, "neighbours": "4 Si at 2.39 Å", "replaces_atom": 56, "counts_as_the_interface": false, "energy_eV": {"r2SCAN": 0.14}}, {"relaxed_in": "r2SCAN", "place": "the third atomic layer of Si", "sort": "in place of Si", "height_over_the_boundary_A": -4.3, "neighbours": "4 Si at 2.38 to 2.39 Å", "replaces_atom": 104, "counts_as_the_interface": true, "energy_eV": {"r2SCAN": 0.16, "HSE06": 0.15}, "electron_barrier_shift_eV": {"r2SCAN": -0.01, "HSE06": -0.01}}, {"relaxed_in": "r2SCAN", "place": "the second atomic layer of Si", "sort": "in place of Si", "height_over_the_boundary_A": -2.0, "neighbours": "4 Si at 2.38 to 2.46 Å and 1 Er at 2.98 Å", "replaces_atom": 105, "counts_as_the_interface": true, "energy_eV": {"r2SCAN": 0.15}, "electron_barrier_shift_eV": {"r2SCAN": -0.02}}, {"relaxed_in": "r2SCAN", "place": "the first atomic layer of Si", "sort": "in place of Si", "height_over_the_boundary_A": -1.0, "neighbours": "3 Si at 2.44 to 2.45 Å and 3 Er at 3.01 to 3.06 Å", "replaces_atom": 106, "counts_as_the_interface": true, "energy_eV": {"r2SCAN": 0.0, "HSE06": 0.0}, "electron_barrier_shift_eV": {"r2SCAN": -0.01, "HSE06": -0.01}}, {"relaxed_in": "r2SCAN", "place": "the interface", "sort": "as an interstitial", "height_over_the_boundary_A": 3.0, "neighbours": "4 Si at 2.45 to 3.04 Å and 6 Er at 2.87 to 3.33 Å", "largest_move_of_another_atom_A": 1.9, "counts_as_the_interface": true, "energy_eV": {"r2SCAN": 0.18}, "electron_barrier_shift_eV": {"r2SCAN": -0.11}}, {"relaxed_in": "r2SCAN", "place": "the second atomic layer of Er₃Si₅", "sort": "in place of Si", "height_over_the_boundary_A": 3.0, "neighbours": "2 Si at 2.49 Å and 6 Er at 2.91 to 3.31 Å", "replaces_atom": 130, "counts_as_the_interface": true, "energy_eV": {"r2SCAN": 0.02, "HSE06": 0.0}, "electron_barrier_shift_eV": {"r2SCAN": 0.0, "HSE06": -0.01}}, {"relaxed_in": "r2SCAN", "place": "the interior of Er₃Si₅", "sort": "in place of Si", "height_over_the_boundary_A": 7.1, "neighbours": "2 Si at 2.47 to 2.48 Å and 6 Er at 2.95 to 3.23 Å", "replaces_atom": 149, "counts_as_the_interface": false, "energy_eV": {"r2SCAN": 0.01, "HSE06": 0.0}}], "change_in_an_electrons_potential_energy": {"about": "In r²SCAN, with the dopant on that lowest site: the median over the other atoms in slices of 4 Å, against the deep atoms of Si.", "height_over_the_boundary_A": [-30, -27, -23, -18, -14, -10, -6, -2, 2, 6, 10, 14], "eV": [0.0, 0.0, 0.0, 0.0, 0.0, 0.0, 0.0, 0.0, 0.01, 0.01, 0.01, 0.01]}, "structures": {"about": "Cartesian positions in Å, both relaxed in r²SCAN. The doped one has the lowest site at the interface, and began from PET-MAD's relaxed structure. Atoms count from 1.", "cell": [[0.0, 6.6678, 0.0], [-11.5489, 0.0, 0.0], [0.0, 0.0, 59.832]], "boundary_z": 38.17, "held_atoms": [1, 2, 8, 9, 15, 16, 22, 23, 29, 30, 36, 37, 43, 44, 45, 46, 47, 48, 162, 163, 164, 165, 166, 167, 168, 169, 183, 184, 185, 186, 187, 188, 189, 190], "clean": ["Si -1.924 3.334 7.995", "Si 0.001 4.446 8.755", "Si 0.000 4.446 11.109", "Si -9.624 5.557 11.896", "Si -9.624 5.557 14.252", "Si -7.699 0.000 15.038", "Si -7.699 0.000 17.395", "Si -3.849 0.000 7.995", "Si -1.924 1.112 8.755", "Si -1.924 1.112 11.109", "Si 0.000 2.223 11.896", "Si 0.000 2.223 14.252", "Si -9.624 3.334 15.038", "Si -9.624 3.333 17.395", "Si -9.623 3.334 7.995", "Si -7.699 4.446 8.755", "Si -7.699 4.446 11.109", "Si -5.774 5.557 11.896", "Si -5.774 5.557 14.252", "Si -3.849 0.000 15.038", "Si -3.849 0.000 17.395", "Si 0.001 0.000 7.995", "Si -9.623 1.112 8.755", "Si -9.624 1.112 11.109", "Si -7.699 2.223 11.896", "Si -7.699 2.223 14.252", "Si -5.774 3.334 15.038", "Si -5.774 3.333 17.395", "Si -5.774 3.334 7.995", "Si -3.849 4.446 8.755", "Si -3.849 4.446 11.109", "Si -1.924 5.557 11.896", "Si -1.924 5.557 14.252", "Si 0.000 0.000 15.038", "Si 0.000 0.000 17.395", "Si -7.699 0.000 7.995", "Si -5.774 1.112 8.755", "Si -5.774 1.112 11.109", "Si -3.849 2.223 11.896", "Si -3.849 2.223 14.252", "Si -1.925 3.334 15.038", "Si -1.925 3.333 17.395", "H -1.925 3.335 6.500", "H -3.849 0.000 6.500", "H -9.623 3.334 6.500", "H 0.000 0.001 6.500", "H -5.774 3.334 6.500", "H -7.699 0.000 6.500", "Si -5.774 1.110 18.181", "Si -5.774 1.111 20.538", "Si -3.850 2.221 21.324", "Si -3.850 2.221 23.681", "Si -1.925 3.332 24.467", "Si -1.925 3.333 26.825", "Si 0.000 4.443 27.610", "Si 0.000 4.443 29.968", "Si -9.625 5.554 30.754", "Si -7.699 4.444 18.181", "Si -7.699 4.444 20.538", "Si -5.774 5.555 21.324", "Si -5.775 5.555 23.681", "Si -3.850 -0.002 24.467", "Si -3.850 -0.002 26.825", "Si -1.925 1.110 27.611", "Si -1.925 1.110 29.968", "Si 0.000 2.220 30.754", "Si -1.925 1.111 18.181", "Si -1.925 1.111 20.538", "Si 0.000 2.221 21.324", "Si 0.000 2.221 23.682", "Si -9.624 3.332 24.467", "Si -9.624 3.332 26.825", "Si -7.700 4.444 27.610", "Si -7.700 4.444 29.968", "Si -5.775 5.554 30.754", "Si -3.850 4.444 18.181", "Si -3.850 4.444 20.538", "Si -1.925 5.555 21.324", "Si -1.925 5.555 23.681", "Si 0.000 -0.002 24.467", "Si 0.000 -0.002 26.825", "Si -9.624 1.109 27.611", "Si -9.624 1.109 29.968", "Si -7.700 2.221 30.752", "Si -9.624 1.110 18.181", "Si -9.624 1.111 20.538", "Si -7.699 2.221 21.324", "Si -7.699 2.221 23.681", "Si -5.775 3.332 24.467", "Si -5.775 3.332 26.825", "Si -3.850 4.443 27.610", "Si -3.850 4.443 29.968", "Si -1.925 5.554 30.752", "Si 0.000 4.444 18.181", "Si 0.000 4.444 20.538", "Si -9.624 5.555 21.324", "Si -9.624 5.555 23.682", "Si -7.699 -0.001 24.467", "Si -7.699 -0.001 26.825", "Si -5.775 1.109 27.611", "Si -5.775 1.109 29.968", "Si -3.850 2.220 30.754", "Si -9.625 5.554 33.113", "Si -7.700 -0.002 33.888", "Si -7.700 0.003 36.228", "Si -5.781 1.114 37.136", "Si 0.000 2.220 33.113", "Si -9.624 3.330 33.888", "Si -9.623 3.334 36.231", "Si -7.700 4.441 37.131", "Si -5.775 5.554 33.113", "Si -3.849 6.664 33.888", "Si -3.849 6.668 36.231", "Si -1.926 1.107 37.131", "Si -7.700 2.220 33.110", "Si -5.776 3.330 33.888", "Si -5.777 3.334 36.231", "Si -3.844 4.448 37.136", "Si -1.925 5.554 33.110", "Si -0.002 6.664 33.888", "Si -0.002 6.668 36.231", "Si -9.619 1.114 37.136", "Si -3.850 2.220 33.113", "Si -1.925 3.332 33.888", "Si -1.926 3.336 36.228", "Si -0.007 4.448 37.136", "Er -11.511 0.023 39.209", "Er -3.890 0.024 39.209", "Er -1.926 3.289 39.208", "Si -9.347 1.273 41.216", "Si -6.054 1.273 41.216", "Si -1.926 0.789 41.214", "Si -3.851 2.220 41.129", "Si -0.001 2.220 41.129", "Er -11.434 0.065 43.206", "Er -3.966 0.065 43.206", "Er -1.926 3.200 43.209", "Er -5.736 3.358 39.209", "Er -9.664 3.357 39.209", "Er -7.700 6.623 39.208", "Si -3.572 4.607 41.216", "Si -0.280 4.607 41.216", "Si -7.700 4.123 41.214", "Si -9.625 5.554 41.129", "Si -5.775 5.554 41.129", "Er -5.660 3.399 43.206", "Er -9.741 3.399 43.206", "Er -7.700 6.534 43.209", "Si -9.352 1.268 45.236", "Si -6.048 1.268 45.236", "Si -1.926 0.802 45.242", "Si -3.853 2.220 45.224", "Si 0.001 2.220 45.224", "Er -11.441 0.059 47.251", "Er -3.960 0.059 47.251", "Er -1.926 3.209 47.247", "Si -9.345 1.273 49.281", "Si -6.056 1.273 49.281", "Si -1.926 0.784 49.284", "Si -3.853 2.217 49.299", "Si 0.000 2.217 49.299", "Er -11.448 0.056 51.309", "Er -3.954 0.056 51.309", "Er -1.926 3.212 51.309", "Si -9.344 1.270 53.332", "Si -6.057 1.270 53.332", "Si -1.926 0.783 53.332", "Si -3.851 2.219 53.332", "Si -0.002 2.219 53.332", "Si -3.578 4.602 45.236", "Si -0.274 4.602 45.236", "Si -7.701 4.136 45.242", "Si -9.627 5.554 45.224", "Si -5.773 5.553 45.224", "Er -5.667 3.393 47.251", "Er -9.734 3.393 47.251", "Er -7.701 6.543 47.247", "Si -3.571 4.607 49.281", "Si -0.282 4.607 49.281", "Si -7.701 4.118 49.284", "Si -9.627 5.551 49.299", "Si -5.774 5.551 49.299", "Er -5.673 3.390 51.309", "Er -9.728 3.390 51.309", "Er -7.701 6.546 51.309", "Si -3.570 4.604 53.332", "Si -0.283 4.604 53.332", "Si -7.701 4.117 53.332", "Si -9.626 5.553 53.332", "Si -5.776 5.553 53.332"], "doped": ["Si -1.924 3.334 7.977", "Si 0.001 4.446 8.736", "Si 0.000 4.446 11.091", "Si -9.624 5.557 11.879", "Si -9.625 5.557 14.236", "Si -7.700 0.000 15.022", "Si -7.701 0.000 17.379", "Si -3.849 0.000 7.977", "Si -1.924 1.112 8.736", "Si -1.925 1.112 11.091", "Si 0.000 2.223 11.878", "Si -0.001 2.223 14.235", "Si -9.625 3.334 15.022", "Si -9.626 3.334 17.380", "Si -9.623 3.334 7.977", "Si -7.699 4.446 8.736", "Si -7.699 4.446 11.091", "Si -5.775 5.557 11.879", "Si -5.775 5.557 14.236", "Si -3.851 0.000 15.022", "Si -3.851 0.000 17.379", "Si 0.001 0.000 7.977", "Si -9.623 1.112 8.736", "Si -9.624 1.112 11.091", "Si -7.699 2.223 11.878", "Si -7.700 2.223 14.235", "Si -5.776 3.334 15.022", "Si -5.776 3.334 17.380", "Si -5.774 3.334 7.977", "Si -3.849 4.446 8.737", "Si -3.850 4.446 11.092", "Si -1.925 5.557 11.879", "Si -1.926 5.557 14.235", "Si -0.001 0.000 15.022", "Si -0.002 0.000 17.379", "Si -7.699 0.000 7.977", "Si -5.774 1.112 8.736", "Si -5.775 1.112 11.091", "Si -3.850 2.223 11.879", "Si -3.851 2.223 14.235", "Si -1.926 3.334 15.022", "Si -1.927 3.334 17.379", "H -1.924 3.335 6.482", "H -3.849 0.000 6.482", "H -9.623 3.334 6.482", "H 0.000 0.001 6.482", "H -5.774 3.334 6.482", "H -7.699 0.000 6.482", "Si -5.776 1.111 18.166", "Si -5.777 1.111 20.523", "Si -3.853 2.222 21.310", "Si -3.853 2.222 23.667", "Si -1.928 3.333 24.453", "Si -1.928 3.333 26.811", "Si -0.003 4.443 27.596", "Si -0.002 4.442 29.953", "Si -9.628 5.553 30.740", "Si -7.701 4.445 18.166", "Si -7.702 4.445 20.524", "Si -5.777 5.556 21.310", "Si -5.777 5.556 23.668", "Si -3.852 -0.001 24.454", "Si -3.853 -0.001 26.812", "Si -1.928 1.111 27.599", "Si -1.928 1.111 29.957", "Si -0.002 2.221 30.743", "Si -1.927 1.111 18.166", "Si -1.928 1.111 20.523", "Si -0.003 2.222 21.310", "Si -0.003 2.222 23.667", "Si -9.627 3.333 24.453", "Si -9.627 3.333 26.811", "Si -7.702 4.444 27.597", "Si -7.702 4.445 29.955", "Si -5.777 5.556 30.741", "Si -3.851 4.445 18.166", "Si -3.852 4.445 20.524", "Si -1.927 5.556 21.310", "Si -1.928 5.556 23.668", "Si -0.003 -0.001 24.455", "Si -0.003 -0.001 26.813", "Si -9.627 1.110 27.599", "Si -9.627 1.110 29.957", "Si -7.702 2.222 30.741", "Si -9.626 1.111 18.166", "Si -9.627 1.111 20.523", "Si -7.702 2.222 21.309", "Si -7.702 2.222 23.667", "Si -5.777 3.333 24.454", "Si -5.778 3.333 26.811", "Si -3.853 4.444 27.597", "Si -3.852 4.444 29.955", "Si -1.926 5.554 30.739", "Si -0.002 4.445 18.166", "Si -0.002 4.445 20.524", "Si -9.627 5.556 21.310", "Si -9.627 5.556 23.668", "Si -7.702 0.000 24.454", "Si -7.702 0.000 26.812", "Si -5.778 1.111 27.598", "Si -5.777 1.111 29.956", "Si -3.853 2.222 30.744", "Si -9.629 5.553 33.098", "Si -7.705 -0.001 33.872", "Si -7.733 -0.009 36.210", "Ge -5.784 1.114 37.150", "Si -0.003 2.220 33.103", "Si -9.627 3.331 33.880", "Si -9.629 3.331 36.224", "Si -7.709 4.445 37.123", "Si -5.777 5.556 33.099", "Si -3.849 6.664 33.874", "Si -3.819 6.655 36.214", "Si -1.919 1.106 37.127", "Si -7.704 2.223 33.099", "Si -5.779 3.333 33.875", "Si -5.780 3.368 36.214", "Si -3.839 4.448 37.129", "Si -1.926 5.554 33.096", "Si -0.004 6.664 33.879", "Si -0.003 6.666 36.223", "Si -9.628 1.112 37.130", "Si -3.852 2.222 33.103", "Si -1.927 3.333 33.880", "Si -1.923 3.333 36.222", "Si -0.009 4.448 37.133", "Er -11.513 0.021 39.207", "Er -3.880 0.017 39.209", "Er -1.927 3.287 39.206", "Si -9.352 1.271 41.215", "Si -6.061 1.277 41.210", "Si -1.926 0.785 41.213", "Si -3.852 2.217 41.126", "Si -0.005 2.220 41.128", "Er -11.437 0.065 43.205", "Er -3.968 0.065 43.204", "Er -1.928 3.200 43.208", "Er -5.732 3.369 39.212", "Er -9.672 3.358 39.208", "Er -7.710 6.614 39.212", "Si -3.574 4.605 41.216", "Si -0.288 4.608 41.215", "Si -7.702 4.124 41.213", "Si -9.631 5.551 41.130", "Si -5.776 5.557 41.127", "Er -5.662 3.399 43.203", "Er -9.742 3.398 43.204", "Er -7.703 6.534 43.207", "Si -9.353 1.269 45.235", "Si -6.050 1.268 45.234", "Si -1.928 0.800 45.242", "Si -3.854 2.220 45.223", "Si -0.001 2.219 45.223", "Er -11.442 0.059 47.250", "Er -3.960 0.059 47.250", "Er -1.927 3.209 47.247", "Si -9.345 1.273 49.281", "Si -6.057 1.273 49.281", "Si -1.927 0.783 49.284", "Si -3.853 2.217 49.299", "Si 0.000 2.217 49.299", "Er -11.448 0.056 51.309", "Er -3.954 0.056 51.309", "Er -1.926 3.212 51.309", "Si -9.344 1.270 53.332", "Si -6.057 1.270 53.332", "Si -1.926 0.783 53.332", "Si -3.851 2.219 53.332", "Si -0.001 2.219 53.332", "Si -3.577 4.603 45.235", "Si -0.276 4.603 45.235", "Si -7.702 4.134 45.240", "Si -9.628 5.553 45.223", "Si -5.775 5.553 45.223", "Er -5.668 3.393 47.250", "Er -9.735 3.393 47.250", "Er -7.701 6.543 47.246", "Si -3.571 4.607 49.281", "Si -0.282 4.607 49.280", "Si -7.701 4.116 49.283", "Si -9.627 5.551 49.299", "Si -5.775 5.551 49.299", "Er -5.673 3.390 51.309", "Er -9.728 3.390 51.309", "Er -7.701 6.546 51.309", "Si -3.570 4.604 53.332", "Si -0.283 4.604 53.332", "Si -7.701 4.117 53.332", "Si -9.626 5.553 53.332", "Si -5.776 5.553 53.332"]}, "notes_on_the_results": {"warnings": ["On some of the other sites r²SCAN's Fermi level reaches a band edge, which limits their shifts."]}, "run_times": ["r²SCAN relaxation in our DFT code, 13 runs (190 to 191 atoms): 189 to 269 s each on 16 vCPUs (AMD EPYC).", "search of the dopant's sites with the learned potential PET-MAD (190 atoms): 626 s on 16 vCPUs (AMD EPYC).", "r²SCAN single point in our DFT code, 19 runs (2 to 191 atoms): 3 to 527 s each on 16 vCPUs (AMD EPYC).", "HSE06 single point in our DFT code, 6 runs (190 atoms): 1,187 to 2,774 s each on 60 vCPUs (AMD EPYC, Intel Xeon).", "r²SCAN relaxation in our DFT code, 4 runs (380 atoms): 306 to 368 s each on 32 vCPUs (AMD EPYC).", "r²SCAN single point in our DFT code, 4 runs (380 atoms): 301 to 617 s each on 32 vCPUs (AMD EPYC).", "r²SCAN band edges of a bulk crystal in our DFT code, 2 runs (2 atoms): 5 s each on 16 vCPUs (AMD EPYC).", "HSE06 band edges of a bulk crystal in our DFT code (2 atoms): 7 s on 16 vCPUs (AMD EPYC)."]}